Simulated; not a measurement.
{"formula": "CrPt12Sn3", "space_group": "P4/mmm", "property": "orbital make-up of the electronic states", "method": {"name": "r²SCAN, with Löwdin's projections of the states", "program": "our DFT code", "known_error": "In our tests on 61 crystals, our DFT code and VASP agreed within 0.05 eV on a centre and 1 point on a share nine times in ten, but another choice of orbitals often changes a share by 10 to 60% of itself, and typically moves a centre by 0.1 eV, or by 0.3 for an early metal's d and 0.7 for a metal's p."}, "notes": ["Our DFT code projects the states on free atoms' orbitals, made orthogonal by Löwdin's method, and our own script averages over energy, so counts and shares are approximate.", "A shell's centre is the mean energy of the middle 80% of its filled states, over all its element's atoms, and its marks are the means around their 10% and 90% points. Its count includes its share of the bonds, so a formally empty shell has one too.", "Energies are from the Fermi level, and states are counted down to −12 eV, or −17 for Cr 3d, Sn 5s and Sn 5p. A shell may have gaps between its marks, so its centre is a mean and needn't be a level. Weight in a distant band can pull a mark far out, and the centre too.", "Densities of states are of both spins, and are converged to about 5%, except beside narrow peaks and in dips. Those at the Fermi level are averaged over about 0.1 eV, so beside a steep edge they take in its tail.", "The rest of the states lies in shells that aren't named, such as most elements' outer s, or in no orbital, as between the atoms. Most metals' empty p shells aren't projected on, so their neighbours' counts and shares take in part of that weight.", "These states are calculated without spin–orbit coupling, which would split Pt 5d and Sn 5p.", "The remaining notes are on the crystal's structure and ground state.", "r²SCAN puts the magnetic metals Cr, Fe and Co too low in energy beside many of their compounds, so one that has been made can seem unstable, most of all where that element is among its competing phases.", "r²SCAN can give a metal moments that are too large, or that the real one lacks, and can choose the wrong order."], "caution": "The crystal's structure or ground state is in some doubt; see the notes after the results.", "structure": {"cell": {"a": 3.993, "c": 16.002}, "sites": [["Cr", "1a", 0, 0, 0], ["Pt", "1c", 0.5, 0.5, 0], ["Pt", "1d", 0.5, 0.5, 0.5], ["Pt", "2h", 0.5, 0.5, 0.2472], ["Pt", "4i", 0, 0.5, 0.1189], ["Pt", "4i", 0, 0.5, 0.373], ["Sn", "1b", 0, 0, 0.5], ["Sn", "2g", 0, 0, 0.2438]], "relaxed_in": "r²SCAN", "starting_structure": "a calculated one from the Alexandria database"}, "values": {"filled_shells": {"Cr 3d": {"electrons_per_atom": 4.9, "centre_eV": -1.94, "lower_mark_eV": -5.0, "upper_mark_eV": -0.2}, "Pt 5d": {"electrons_per_atom": 9.0, "centre_eV": -3.48, "lower_mark_eV": -5.9, "upper_mark_eV": -1.1}, "Sn 5s": {"electrons_per_atom": 1.4, "centre_eV": -8.28, "lower_mark_eV": -10.8, "upper_mark_eV": -1.3}, "Sn 5p": {"electrons_per_atom": 2.5, "centre_eV": -5.4, "lower_mark_eV": -7.8, "upper_mark_eV": -2.1}}, "states_at_the_fermi_level_per_eV_per_atom": 0.76, "mean_states_per_eV_per_atom_in_ranges_from_the_fermi_level": {"−1.5 to 0 eV": 0.82, "−0.3 to 0 eV": 0.81, "0 to 0.3 eV": 0.58, "0 to 1.5 eV": 0.41}, "shares_at_the_fermi_level_percent": {"Pt 5d": 68, "Cr 3d": 23, "Sn 5p": 3, "Sn 5s": 1, "the rest": 5}, "states_at_the_fermi_level_per_eV_per_atom_of_its_element": {"Cr 3d": 2.8, "Pt 5d": 0.69, "Sn 5s": 0.047, "Sn 5p": 0.12}}, "ground_state": {"method": "r²SCAN", "program": "our DFT code", "energy_above_hull_meV_per_atom": 16, "magnetic_order": "ferromagnetic", "kind_of_order_is_decided_in_this_method": false}, "notes_on_the_results": {"notes": ["Within 1.5 eV of the Fermi level the density of states, per eV and atom and averaged over about 0.1 eV, is highest (1.29) at −1.40 eV. Within 1.5 eV of the Fermi level it is lowest (0.18) at +0.50 eV.", "The remaining notes are on the crystal's structure and ground state.", "The magnetic order is undecided, since the lowest states are too close to rank with confidence."]}, "run_times": {"this_property": ["Our DFT code, r²SCAN single point with density of states, 2 runs (16 atoms, 1,156-point k-mesh for the density of states, spin-polarised): 91 s (243 k-points) and 3.9 min (784 k-points) on 16 vCPUs (Intel Xeon)."]}}